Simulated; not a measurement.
{"formula": "CaCuMnTe3", "space_group": "P2_1/m", "property": "phonon spectrum", "method": {"name": "harmonic phonons by finite displacements in r²SCAN+rVV10", "program": "The DFT code for the forces and phonopy 4.13 for the interpolation, with our own scripts for the force constants and sums", "known_error": "In our tests on crystals that r²SCAN makes magnetic metals, the highest optical frequency at Γ, without any longitudinal shift, was typically 4% from the measured one and at worst 19% (12 crystals), but it gave a stable ferromagnet (hcp Co) a large imaginary mode in two programs."}, "notes": ["The force constants are from frozen waves at 8 distinct wavevectors, on a superlattice that is at least 8 Å across. The softest waves were calculated again with more k-points.", "The electrons are smeared by 0.15 eV, which weakens any anomaly that comes from the Fermi surface.", "On a superlattice under 10 Å across the displacements may be off by 5% or more, since it has few of the long waves on which they rest.", "The sums over the modes are given whether or not the crystal survives to each temperature, and leave out anharmonicity, thermal expansion, the electrons' part and the spins' part.", "The k-points can move a metal's low modes far: in our tests a denser mesh raised one by half in one metal, and made a large imaginary one real in another.", "An instability that the Fermi surface causes between the calculated wavevectors could be missed, as could a weak one to a uniform strain.", "The Debye temperature is that of a Debye spectrum with the same mean frequency, and can lie far from the usual one, which rests on the sound waves.", "The dispersion's lines are in the reciprocal axes of the conventional cell, and run from Γ up to the wave that doubles the primitive cell. A point with * is interpolated, which is least sure for the lowest branches, and can make a real mode imaginary. On a superlattice under 10 Å across, a low mode with * can be off by half or more, as one was in our test of HfVGe.", "Wavevectors q are in the reciprocal axes of the conventional cell.", "The values leave out spin–orbit coupling.", "The remaining notes are on the crystal's structure and ground state.", "r²SCAN+rVV10 can give a metal moments that are too large, or that the real one lacks, and can choose the wrong order."], "caution": "The crystal's structure or ground state is in some doubt; see the notes after the results.", "structure": {"cell": {"a": 7.545, "b": 4.068, "c": 10.189, "beta": 102.44}, "sites": [["Ca", "2e", 0.2412, 0.25, 0.3101], ["Cu", "2e", 0.0642, 0.25, 0.5819], ["Mn", "2e", 0.6776, 0.25, 0.1561], ["Te", "2e", 0.0699, 0.25, 0.8414], ["Te", "2e", 0.5837, 0.25, 0.8638], ["Te", "2e", 0.7242, 0.25, 0.4467]], "relaxed_in": "r²SCAN+rVV10", "starting_structure": "a calculated one from the Open Quantum Materials Database"}, "values": {"has_imaginary_modes": false, "highest_frequency_cm-1": 194, "optical_frequencies_at_gamma_cm-1": [39, 41, 52, 57, 65, 66, 66, 71, 81, 85, 88, 96, 107, 112, 119, 122, 125, 130, 130, 133, 138, 142, 143, 153, 155, 158, 160, 170, 170, 177, 179, 187, 189], "frequencies_at_zone_boundary_cm-1": {"q = (1/2, 0, 1/2)": [18, 37, 41, 42, 47, 54, 58, 60, 64, 65, 81, 81, 83, 89, 93, 95, 97, 108, 116, 123, 131, 134, 135, 140, 144, 145, 152, 159, 160, 163, 165, 166, 175, 181, 185, 187], "q = (0, 0, 1/2)": [26, 26, 31, 34, 40, 51, 56, 59, 62, 67, 71, 82, 84, 84, 88, 105, 109, 118, 120, 124, 133, 134, 140, 143, 144, 145, 152, 154, 157, 160, 169, 170, 177, 178, 188, 188], "q = (1/2, 0, 0)": [31, 36, 41, 41, 42, 50, 58, 65, 66, 71, 78, 79, 80, 82, 85, 100, 101, 116, 116, 124, 128, 133, 135, 137, 144, 144, 150, 158, 161, 163, 165, 167, 174, 182, 183, 186], "q = (0, 1/2, 1/2)": [52, 52, 62, 62, 67, 67, 71, 71, 79, 79, 82, 82, 89, 89, 101, 101, 106, 106, 113, 113, 134, 134, 135, 135, 139, 139, 165, 165, 168, 168, 175, 175, 187, 187, 194, 194], "q = (0, 1/2, 0)": [52, 52, 62, 62, 69, 69, 72, 72, 80, 80, 82, 82, 90, 90, 101, 101, 105, 105, 114, 114, 132, 132, 133, 133, 140, 140, 166, 166, 167, 167, 175, 175, 187, 187, 191, 191], "q = (1/2, 1/2, 1/2)": [55, 55, 57, 57, 66, 66, 68, 68, 72, 72, 83, 83, 84, 84, 90, 90, 104, 104, 121, 121, 135, 135, 137, 137, 139, 139, 164, 164, 166, 166, 176, 176, 184, 184, 192, 192], "q = (1/2, 1/2, 0)": [56, 56, 59, 59, 63, 63, 67, 67, 76, 76, 84, 84, 85, 85, 91, 91, 102, 102, 121, 121, 131, 131, 135, 135, 139, 139, 165, 165, 167, 167, 176, 176, 183, 183, 191, 191]}, "dispersion_cm-1": {"(ζ, 0, 0)": {"ζ = 0": [0, 0, 0, 39, 41, 52, 57, 65, 66, 67, 71, 81, 85, 88, 96, 107, 112, 119, 122, 125, 130, 130, 133, 138, 142, 143, 153, 155, 158, 160, 170, 170, 177, 179, 187, 189], "ζ = 1/4*": [17, 23, 26, 41, 51, 52, 56, 56, 66, 69, 74, 80, 83, 87, 94, 99, 112, 115, 117, 125, 127, 132, 134, 137, 143, 144, 151, 156, 159, 161, 168, 169, 175, 181, 185, 188], "ζ = 1/2": [31, 36, 41, 41, 42, 50, 58, 65, 66, 71, 78, 79, 80, 82, 85, 100, 101, 116, 116, 124, 128, 133, 135, 137, 144, 144, 150, 158, 161, 163, 165, 167, 174, 182, 183, 186]}, "(0, ζ, 0)": {"ζ = 0": [0, 0, 0, 39, 41, 52, 57, 65, 66, 67, 71, 81, 85, 88, 96, 107, 112, 119, 122, 125, 130, 130, 133, 138, 142, 143, 153, 155, 158, 160, 170, 170, 177, 179, 187, 189], "ζ = 1/4*": [36, 42, 50, 51, 62, 63, 65, 68, 68, 77, 81, 83, 85, 89, 95, 106, 110, 114, 117, 118, 125, 130, 131, 138, 141, 144, 158, 162, 172, 173, 176, 177, 178, 178, 181, 183], "ζ = 1/2": [52, 52, 62, 62, 69, 69, 72, 72, 80, 80, 82, 82, 90, 90, 101, 101, 105, 105, 114, 114, 132, 132, 133, 133, 140, 140, 166, 166, 167, 167, 175, 175, 187, 187, 191, 191]}, "(0, 0, ζ)": {"ζ = 0": [0, 0, 0, 39, 41, 52, 57, 65, 66, 67, 71, 81, 85, 88, 96, 107, 112, 119, 122, 125, 130, 130, 133, 138, 142, 143, 153, 155, 158, 160, 170, 170, 177, 179, 187, 189], "ζ = 1/4*": [14, 17, 24, 34, 45, 46, 60, 62, 64, 67, 72, 81, 84, 86, 93, 103, 112, 118, 121, 124, 132, 133, 136, 141, 143, 143, 152, 155, 157, 160, 169, 170, 177, 178, 187, 189], "ζ = 1/2": [26, 26, 31, 34, 40, 51, 56, 59, 62, 67, 71, 82, 84, 84, 88, 105, 109, 118, 120, 124, 133, 134, 140, 143, 144, 145, 152, 154, 157, 160, 169, 170, 177, 178, 188, 188]}}, "density_of_states": {"bin_width_cm-1": 10, "percent_of_modes": [0, 0, 1, 2, 4, 7, 8, 7, 8, 5, 5, 6, 4, 10, 5, 3, 8, 8, 7, 1]}, "mean_frequency_cm-1": 114, "mean_frequency_by_element_cm-1": {"Ca": 141, "Cu": 119, "Mn": 139, "Te": 95}, "debye_temperature_of_the_mean_frequency_K": 218, "widest_gap_cm-1": 0, "zero_point_energy_meV_per_atom": 21.2, "vibrational_free_energy_meV_per_atom": {"50 K": 20, "100 K": 13, "200 K": -14, "298 K": -53, "600 K": -217, "1000 K": -494}, "vibrational_entropy_J_per_K_mol_atoms": {"50 K": 7.1, "100 K": 18.2, "200 K": 33.3, "298 K": 42.9, "600 K": 60.0, "1000 K": 72.7}, "isochoric_heat_capacity_J_per_K_mol_atoms": {"50 K": 11.8, "100 K": 19.7, "200 K": 23.4, "298 K": 24.2, "600 K": 24.8, "1000 K": 24.9}, "isochoric_specific_heat_at_298_K_J_per_g_K": 0.269, "mean_on_site_force_constant_N_per_m": {"Ca": 51, "Cu": 60, "Mn": 70, "Te": 80}, "rms_displacement_along_one_axis_at_298_K_Å": {"Ca": 0.137, "Cu": 0.132, "Mn": 0.128, "Te": 0.118}, "rms_displacement_along_one_axis_at_0_K_Å": {"Ca": 0.06, "Cu": 0.052, "Mn": 0.052, "Te": 0.042}, "rms_displacement_by_axis_at_298_K_Å": {"Ca": {"a": 0.165, "b": 0.106, "c": 0.124}, "Cu": {"a": 0.143, "b": 0.119, "c": 0.133}, "Mn": {"a": 0.134, "b": 0.112, "c": 0.137}, "Te": {"a": 0.129, "b": 0.111, "c": 0.116}}}, "ground_state": {"method": "r²SCAN+rVV10", "program": "dft", "energy_above_hull_meV_per_atom": 82, "magnetic_order": "ferromagnetic", "kind_of_order_is_decided_in_this_method": false}, "notes_on_the_results": {"notes": ["The zone's boundary is listed only where a wave doubles the cell. The softest mode there has 67% of its kinetic energy on Te, 12% on Mn, 10% on Ca and 10% on Cu.", "The spectrum has no gap wider than 6 cm⁻¹.", "The forces are those of its calculated ferromagnetic order at 0 K.", "The remaining notes are on the crystal's structure and ground state.", "The magnetic order is undecided, since the lowest states are too close to rank with confidence."]}, "run_times": {"this_property": ["r²SCAN+rVV10 single point, 122 runs (spin-polarised): from 37 s (12 atoms, 240 k-points) to 9.9 min (24 atoms, 288 k-points) on 16 vCPUs, summing to 7.3 h.", "phonopy, phonon spectrum and thermal properties from given force constants (12 atoms): 2 s on 4 vCPUs (AMD EPYC).", "phonopy, phonon density of states from given force constants (12 atoms): 1 s on 4 vCPUs (AMD EPYC).", "phonopy, phonon dispersion from given force constants (12 atoms): 1 s on 4 vCPUs (AMD EPYC).", "Together these used 118 vCPU-hours."]}}